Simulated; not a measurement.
{"formula": "VAsO2", "space_group": "C2/m", "property": "magnetic ground state among collinear orders", "method": {"name": "r²SCAN+U (U = 1 eV on V)", "program": "dft", "known_error": "On oxides and halides with a U in our tests, it told rightly whether a magnet has a net moment or is an antiferromagnet in 158 of 184, missed measured ordered moments by 0.3 μB on average, and gave an order to 10 of 11 that really have none. Its competing phases and elements may have used any of our builds. Put on one zero, their energies agreed within 0.13 meV per atom in nine of ten, but about one magnetic run in fifty ended in another state."}, "notes": ["The moments are spins alone, and a site's is that within a sphere whose radius is about 0.4 of its atom's shortest bond.", "With a U, an order of the d orbitals can distort a crystal far more than it really does."], "caution": "Some of these results are doubtful; see the notes after them.", "structure": {"cell": {"a": 5.253, "b": 2.967, "c": 6.52, "beta": 104.53}, "sites": [["V", "2a", 0, 0, 0], ["As", "2d", 0, 0.5, 0.5], ["O", "4i", 0.3916, 0, 0.166]], "relaxed_in": "r²SCAN+U (U = 1 eV on V)", "starting_structure": "a calculated one from the Alexandria database"}, "values": {"magnetic_order": "antiferromagnetic", "kind_of_order_is_decided_in_this_method": true, "net_moment_μB_per_formula_unit": 0.0, "site_moments_μB": {"V": [1.54, -1.54]}, "list_of_orders": [{"order": "spins opposed in 2/3 of the V–V pairs at 3.01 Å, 2/3 at 5.22 Å and 2/3 at 6.53 Å", "energy_meV_per_magnetic_atom": -26}, {"order": "the ground state's order (spins opposed in 2/3 of the V–V pairs at 3.01 Å, 2/3 at 5.22 Å and half at 6.53 Å)", "energy_meV_per_magnetic_atom": -25}, {"order": "spins opposed in 2/3 of the V–V pairs at 3.01 Å, 2/3 at 5.22 Å and 1/3 at 6.53 Å", "energy_meV_per_magnetic_atom": -25}, {"order": "spins opposed in 2/3 of the V–V pairs at 3.01 Å, 1/3 at 5.22 Å and 1/3 at 6.53 Å", "energy_meV_per_magnetic_atom": -19.0}, {"order": "parallel spins", "energy_meV_per_magnetic_atom": 0}]}, "ground_state": {"method": "r²SCAN+U", "program": "dft", "energy_above_hull_meV_per_atom": 218}, "notes_on_the_results": {"notes": ["By their coarse meshes of k-points, the list's energies can be several meV off.", "The crystal's relaxation began in space group R-3m with 4 atoms in the primitive cell, and didn't keep that symmetry.", "Spins are parallel out to 2.97 Å, and opposed in all of the V–V pairs at 3.02 Å.", "This is the lowest state found from ten collinear starts. The list's distances and energies, per V, are from rougher runs with fewer k-points, on the structure to which parallel spins first relaxed. With the two compared states relaxed and with the full k-points, this state lies 33 meV per V below parallel spins. The list leaves out further states, from −18.9 up.", "Parallel spins gain 10.5 meV per V by a distortion that changes the crystal's symmetry, to which an opposed order led, and the comparison allows for that.", "The electrons with a U may settle in several states, and this is the lowest that a search found in this cell. The orbitals with a U have less symmetry than the starting structure, and the atoms were free to follow.", "The crystal comes out as a metal with its U, which suits insulators: a U favours moments, and an order of charges or orbitals that would open a gap can be missed."]}}